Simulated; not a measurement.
{"formula": "YNiZnGa2", "space_group": "I-4m2", "property": "optical response and colour of a metal", "method": {"name": "r²SCAN", "program": "dft", "known_error": "In our tests on 21 metals, its reflectance near 633 nm missed the measured one by 4 percentage points in the median, but by 19 to 28 in copper, TiN and AuAl₂, and in an earlier test by 38 in VN."}, "notes": ["The spectrum is that of independent particles, without local fields or spin–orbit coupling. The free electrons' damping isn't calculated, but taken as 0.1 eV. The transitions between bands are smeared by 0.1 eV, and their lifetimes, which would smooth peaks and dips, are left out.", "A reflectance is a flat surface's at normal incidence, and the colour is that of its mirror reflection in daylight. They and ε are means over polarisations. The film is free-standing and has that mean ε, and the sunlight is AM1.5G. The sphere is far smaller than the wavelength, and a value for a range is a mean over photon energy. The dip is the lowest clear local minimum from 390 to 750 nm, and its place is only rough.", "The lowest plasmon is taken as the first energy at which ε₁ rises through zero with an ε₂ under 2, or under 5 if that zero is sharp. The strongest peak of energy loss can lie far higher. Over 8 eV ε₁ often grazes zero, so the plasmon can be many eV wide, and another zero could have counted. Its energy hasn't been tested against measurement."], "values": {"unscreened_plasma_energy_of_free_electrons_eV": 5.5, "least_unscreened_plasma_energy_over_polarisations_eV": 5.32, "polarisation_of_plasmon_and_onset": "none, as they are those of the mean ε", "lowest_plasmon_eV": 14.26, "interband_onset_eV": null, "reflectance_percent": {"450 nm": 45, "550 nm": 39, "633 nm": 45, "650 nm": 47}, "permittivity_at_633_nm": {"ε1": -1.5, "ε2": 9.3}, "dip_in_reflectance": {"wavelength_nm": 570, "reflectance_percent": 38}, "interband_ε2": {"0.5 eV": 51, "0.75 eV": 29, "1 eV": 25, "1.25 eV": 18, "1.5 eV": 14, "2 eV": 8.8, "3 eV": 11, "5 eV": 11}, "plasmonic_quality_−ε1/ε2_at_633_nm": 0.16, "colour_CIELAB": {"L*": 70, "a*": 3, "b*": -4, "C*": 5}, "sunlight_absorbed_by_an_opaque_piece_percent": 40, "daylight_through_a_10_nm_film_percent": 39, "width_of_hyperbolic_range_eV": 0.0, "absorption_of_a_small_sphere_in_water_um2_per_um3": {"400 to 700 nm": 20, "700 to 1350 nm": 7.1}, "mean_interband_ε2_from_800_to_2500_nm": 25}, "structure": {"cell": {"a": 4.089, "c": 10.158}, "sites": [["Y", "2a", 0, 0, 0], ["Ni", "2c", 0, 0.5, 0.25], ["Zn", "2d", 0, 0.5, 0.75], ["Ga", "4e", 0, 0, 0.3783]], "relaxed_in": "r²SCAN", "starting_structure": "a calculated one from the Alexandria database"}, "ground_state": {"method": "r²SCAN", "program": "dft", "energy_above_hull_meV_per_atom": 64, "magnetic_order": "none"}, "notes_on_the_results": {"notes": ["The free electrons' plasma energy is 5.50 eV (5.3 across c and 5.8 along c). The mean ε₁ first rises through zero at 2.06 eV, but with an ε₂ of 9.1 that is too damped to count as a plasmon. The lowest zero that is sharp, or has little loss, is the plasmon at 14.26 eV.", "Up to 8 eV, the mean ε₂ of the transitions between bands has local peaks of 14 at 2.5 eV and 12 at 4.6 eV. It is already over 1 at 0.3 eV, the lowest energy that is looked at, so no onset is given. A clear window, in which it stays under 1 just above the plasmon, is looked for only where the plasmon lies under 5 eV.", "At 633 nm, depending on the polarisation, it reflects 46% across c and 43% along c, a contrast of 4 points by the unrounded values.", "Between 0.5 and 5 eV, a small sphere of it in water absorbs with its most prominent peak at 1.98 eV, where its cross-section for each volume is 22 μm² per μm³ and ε is −1.8 + 8.8i for the polarisation that absorbs most. By 5 eV that cross-section has risen further, to 49. The sphere's plasmon needs ε₁ near −3.5 and a small ε₂.", "From 2.59 eV to 3.89 eV, ε₁ is negative for one polarisation and positive for another, and that is the widest of several such stretches. But to count as hyperbolic it has to be larger in size than ε₂ in both, and no such range is 0.05 eV wide. Within that stretch it comes nearest at 3.52 eV, where ε is 1.8 + 12i across c and −1.6 + 10i along c."]}, "run_times": {"this_property": ["r²SCAN single point with independent-particle optics (5 atoms, 864 k-points, 71 bands, k·p interpolation between the k-points): 64 s on 4 vCPUs (AMD EPYC)."]}}